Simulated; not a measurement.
{"formula": "AlP", "space_group": "F-43m", "property": "relaxed structure and ground state", "method": {"name": "PBE", "program": "VASP 6.6.1", "in_general": "The crystal is relaxed with density functional theory in VASP, a plane-wave PAW code, using PBE, a GGA functional, with spin. DFT starts from a learned potential's guess (PET-MAD or PET-OMat) where that lies near the starting structure, and from the starting structure too where the guess goes far. A few collinear magnetic orders are tried wherever a moment survives, and the relaxation keeps the starting symmetry unless such an order lowers it. All this is at 0 K, for perfectly ordered crystals, without zero-point energy, spin–orbit coupling, a Hubbard U or long-range dispersion forces. VASP gives the energies, forces and stresses, and our own optimiser moves the atoms and the cell, with the stress corrected for the finite cutoff."}, "structure": {"cell": {"a": 5.509}, "sites": [["Al", "4a", 0, 0, 0], ["P", "4c", 0.25, 0.25, 0.25]], "relaxed_in": "PBE", "starting_structure": "a measured one from the Crystallography Open Database", "before_relaxation": {"space_group": "F-43m", "cell": {"a": 5.451}, "sites": [["Al", "4a", 0, 0, 0], ["P", "4c", 0.25, 0.25, 0.25]]}}, "values": {"volume_Å3_per_atom": 20.9, "density_g_per_cm3": 2.3, "formation_energy_eV_per_atom": -0.635, "band_gap_eV": 1.63, "least_direct_gap_eV": 3.08, "magnetic_order": "none"}, "measured": ["Measured at an unlisted temperature: a = 5.451 Å (Wyckoff, Crystal Structures, volume 1, 1963; COD 9008831). That cell is probably in the old kX units, and so may be 0.2% too short. The relaxed volume is 3.2% larger."], "notes_on_the_results": {"notes": ["Relaxed AlP: space group F-43m, 2 atoms in the primitive cell, 20.90 Å³ per atom, 2.30 g/cm³", "Neighbours: Al has 4 P at 2.39 Å [AlP₄ tetrahedron]. P has 4 Al at 2.39 Å. The shortest Al–Al distance is 3.90 Å.", "Formation energy: −0.635 eV per atom, from fcc Al (space group Fm-3m) and black P (space group Cmce; measured enthalpies start from red P or else from white P, which lies higher).", "Magnetism: no moments survive from a start with parallel spins.", "Band gap (PBE): 1.63 eV, indirect, from Γ to X. The least direct gap is 3.08 eV, at Γ."]}, "run_times": {"this_calculation": ["The learned potential PET-MAD, first guess at the structure, which DFT may not use (2 atoms): 13 s on 4 vCPUs (AMD EPYC).", "VASP, PBE single point, 2 runs (2 atoms): 4 s (5×5×5 k-mesh, spin-polarised, light settings) and 4 s (8×8×8 k-mesh) on 16 vCPUs (AMD EPYC).", "The learned potential PET-OMat, finite-difference Hessian to precondition DFT's relaxation (2 atoms): 9 s on 4 vCPUs (AMD EPYC).", "VASP, PBE relaxation (2 atoms, 5×5×5 k-mesh, 2 steps): 8 s on 16 vCPUs (Intel Xeon).", "VASP, PBE single point with band energies (2 atoms, 6×6×6 k-mesh, bands at 109 k-points): 12 s on 16 vCPUs (Intel Xeon).", "Together these used 8.9 vCPU-minutes."]}}